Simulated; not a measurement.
{"formula": "SrIrPdGe2", "space_group": "I-4m2", "property": "Bader charges", "method": {"name": "r²SCAN, with Bader's analysis of the density", "program": "our DFT code", "known_error": "In our tests on over 100 crystals, our DFT code's and VASP's mean charges of an element differed by 0.01 e in the median, and by about 0.3 e at most, in perchlorates, where our DFT code's match a calculation with all the electrons."}, "notes": ["A Bader charge is not an oxidation state: in a salt it's usually smaller, and in an alloy it also counts how the atoms share the space.", "Our own script averages the atoms' charges, and gives any maximum of the density on a bond between two like atoms of a non-metal or metalloid to those atoms.", "Electrons between the atoms, as in an electride, count as an atom's unless the density has a maximum there.", "The values leave out spin–orbit coupling."], "structure": {"cell": {"a": 4.268, "c": 10.691}, "sites": [["Sr", "2a", 0, 0, 0], ["Ir", "2c", 0, 0.5, 0.25], ["Pd", "2d", 0, 0.5, 0.75], ["Ge", "4e", 0, 0, 0.3699]], "relaxed_in": "r²SCAN", "starting_structure": "a calculated one from the Open Quantum Materials Database"}, "values": {"mean_charges_e": {"Sr": 1.42, "Ir": -0.93, "Pd": -0.48, "Ge": 0.0}, "mean_basin_volumes_Å3": {"Sr": 17.9, "Ir": 23.1, "Pd": 19.2, "Ge": 18.5}}, "ground_state": {"method": "r²SCAN", "program": "our DFT code", "energy_above_hull_meV_per_atom": 46, "magnetic_order": "none"}, "run_times": {"this_property": ["Our DFT code, r²SCAN single point with Bader charges (5 atoms, 864 k-points): 32 s on 4 vCPUs (Intel Xeon)."]}}